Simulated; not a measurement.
{"formula": "Fe(H2PO4)2·2H2O", "space_group": "P2_1/c", "property": "magnetic ground state among collinear orders", "method": {"name": "r²SCAN+U+rVV10 (U = 2.5 eV on Fe)", "program": "dft", "known_error": "On oxides and halides with a U in our tests, it told rightly whether a magnet has a net moment or is an antiferromagnet in 158 of 184, missed measured ordered moments by 0.3 μB on average, and gave an order to 10 of 11 that really have none."}, "notes": ["The moments are spins alone, and a site's is that within a sphere whose radius is about 0.4 of its atom's shortest bond.", "In our tests on oxides, the gap in r²SCAN with a U missed measured ones by 0.5 eV on average, and was about as often too wide as too narrow."], "caution": "Some of these results are doubtful; see the notes after them.", "structure": {"cell": {"a": 5.266, "b": 9.972, "c": 8.633, "beta": 124.17}, "sites": [["Fe", "2a", 0, 0, 0], ["H", "4e", 0.1207, 0.2226, 0.5043], ["H", "4e", 0.3977, 0.5757, 0.3321], ["H", "4e", 0.4066, 0.047, 0.7247], ["H", "4e", 0.453, 0.61, 0.0989], ["P", "4e", 0.0938, 0.7157, 0.842], ["O", "4e", 0.0247, 0.17, 0.8544], ["O", "4e", 0.1338, 0.6333, 0.3689], ["O", "4e", 0.1386, 0.1675, 0.6092], ["O", "4e", 0.4064, 0.6423, 0.9762], ["O", "4e", 0.48, 0.0357, 0.2114]], "relaxed_in": "r²SCAN+U+rVV10 (U = 2.5 eV on Fe)", "starting_structure": "a calculated one from the Materials Project"}, "values": {"magnetic_order": "antiferromagnetic", "kind_of_order_is_decided_in_this_method": true, "net_moment_μB_per_formula_unit": 0.0, "site_moments_μB": {"Fe": [3.51, -3.51]}, "list_of_orders": [{"order": "spins opposed in all of the Fe–Fe pairs at 5.27 Å, all at 6.60 Å and all at 7.16 Å", "energy_meV_per_magnetic_atom": -2.0}, {"order": "the ground state's order (spins opposed in none of the Fe–Fe pairs at 5.27 Å, all at 6.60 Å and none at 7.16 Å)", "energy_meV_per_magnetic_atom": -1.9}, {"order": "spins opposed in all of the Fe–Fe pairs at 5.27 Å, half at 6.60 Å and none at 7.16 Å", "energy_meV_per_magnetic_atom": -1.0}, {"order": "spins opposed in all of the Fe–Fe pairs at 5.27 Å, half at 6.60 Å and all at 7.16 Å", "energy_meV_per_magnetic_atom": -1.0}, {"order": "parallel spins", "energy_meV_per_magnetic_atom": 0}]}, "ground_state": {"method": "r²SCAN+U+rVV10", "program": "dft", "energy_above_hull_meV_per_atom": 0}, "notes_on_the_results": {"notes": ["By their coarse meshes of k-points, the list's energies can be several meV off.", "Spins are parallel out to 5.27 Å, and opposed in all of the Fe–Fe pairs at 6.60 Å and in all at 6.76 Å. The spins form alternating (010) layers, 5.0 Å apart.", "This is the lowest state found from nine collinear starts. The list's distances and energies, per Fe, are from rougher runs with fewer k-points, on the structure relaxed from parallel spins. With the full k-points, and relaxed only where that promised a gain, this state lies 1.9 meV per Fe below parallel spins. The order that is lowest in the list has no final run to set against this one, so the pattern of the opposed spins is in doubt. The list leaves out further states, from −1.0 up.", "The electrons with a U may settle in several states, and this is the lowest that a search found in this cell."]}}